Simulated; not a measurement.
{"formula": "CsSrGaSe3", "space_group": "Cmcm", "property": "Bader charges", "method": {"name": "r²SCAN+rVV10, with Bader's analysis of the density", "program": "our DFT code", "known_error": "In our tests on over 100 crystals, our DFT code's and VASP's mean charges of an element differed by 0.01 e in the median, and by about 0.3 e at most, in perchlorates, where our DFT code's match a calculation with all the electrons."}, "notes": ["A Bader charge is not an oxidation state: in a salt it's usually smaller, and in an alloy it also counts how the atoms share the space.", "Our own script averages the atoms' charges, and gives any maximum of the density on a bond between two like atoms of a non-metal or metalloid to those atoms.", "The remaining notes are on the crystal's structure and ground state.", "The gap in r²SCAN+rVV10 is typically 20 to 30% too narrow, by our tests."], "structure": {"cell": {"a": 4.232, "b": 15.849, "c": 11.868}, "sites": [["Cs", "4c", 0, 0.2661, 0.25], ["Sr", "4a", 0, 0, 0], ["Ga", "4c", 0, 0.551, 0.25], ["Se", "4c", 0, 0.9542, 0.25], ["Se", "8f", 0, 0.3725, 0.5798]], "relaxed_in": "r²SCAN+rVV10", "starting_structure": "a calculated one from the Open Quantum Materials Database"}, "values": {"mean_charges_e": {"Cs": 0.81, "Sr": 1.5, "Ga": 0.99, "Se": -1.1}, "mean_basin_volumes_Å3": {"Cs": 39.5, "Sr": 19.0, "Ga": 15.3, "Se": 41.4}}, "ground_state": {"method": "r²SCAN+rVV10", "program": "our DFT code", "energy_above_hull_meV_per_atom": 71, "magnetic_order": "none"}, "run_times": {"this_property": ["Our DFT code, r²SCAN+rVV10 single point with Bader charges (12 atoms, 120 k-points): 47 s on 4 vCPUs (Intel Xeon)."]}}